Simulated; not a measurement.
{"formula": "La5Pd2Pt5", "space_group": "C2/m", "property": "optical response and colour of a metal", "method": {"name": "r²SCAN", "program": "dft", "known_error": "In our tests on 21 metals, its reflectance near 633 nm missed the measured one by 4 percentage points in the median, but by 19 to 28 in copper, TiN and AuAl₂, and in an earlier test by 38 in VN."}, "notes": ["The spectrum is that of independent particles, without local fields or spin–orbit coupling. The free electrons' damping isn't calculated, but taken as 0.1 eV. The transitions between bands are smeared by 0.1 eV, and their lifetimes, which would smooth peaks and dips, are left out.", "A reflectance is a flat surface's at normal incidence, and the colour is that of its mirror reflection in daylight. They and ε are means over polarisations. The film is free-standing and has that mean ε, and the sunlight is AM1.5G. The sphere is far smaller than the wavelength, and a value for a range is a mean over photon energy. The dip is the lowest clear local minimum from 390 to 750 nm, and its place is only rough.", "r²SCAN misplaces the f levels of La, so the transitions from or to them are unreliable.", "The lowest plasmon is taken as the first energy at which ε₁ rises through zero with an ε₂ under 2, or under 5 if that zero is sharp. The strongest peak of energy loss can lie far higher. Over 8 eV ε₁ often grazes zero, so the plasmon can be many eV wide, and another zero could have counted. Its energy hasn't been tested against measurement."], "values": {"unscreened_plasma_energy_of_free_electrons_eV": 2.95, "least_unscreened_plasma_energy_over_polarisations_eV": 2.66, "polarisation_of_plasmon_and_onset": "in the direction in which the crystal conducts best", "lowest_plasmon_eV": 11.09, "interband_onset_eV": null, "reflectance_percent": {"450 nm": 43, "550 nm": 45, "633 nm": 45, "650 nm": 45}, "permittivity_at_633_nm": {"ε1": 4.4, "ε2": 15}, "dip_in_reflectance": {"wavelength_nm": 450, "reflectance_percent": 43}, "interband_ε2": {"0.5 eV": 79, "0.75 eV": 41, "1 eV": 23, "1.25 eV": 17, "1.5 eV": 14, "2 eV": 15, "3 eV": 14, "5 eV": 8.7}, "colour_CIELAB": {"L*": 73, "a*": 0, "b*": 2, "C*": 2}, "sunlight_absorbed_by_an_opaque_piece_percent": 48, "daylight_through_a_10_nm_film_percent": 30, "width_of_hyperbolic_range_eV": 0.0, "absorption_of_a_small_sphere_in_water_um2_per_um3": {"400 to 700 nm": 14, "700 to 1350 nm": 7.7}, "mean_interband_ε2_from_800_to_2500_nm": 30}, "structure": {"cell": {"a": 15.533, "b": 4.097, "c": 11.442, "beta": 128.02}, "sites": [["La", "2a", 0, 0, 0], ["La", "4i", 0.1019, 0, 0.4176], ["La", "4i", 0.1957, 0, 0.8228], ["Pd", "4i", 0.3635, 0, 0.7486], ["Pt", "2d", 0, 0.5, 0.5], ["Pt", "4i", 0.2774, 0, 0.3417], ["Pt", "4i", 0.4188, 0, 0.1244]], "relaxed_in": "r²SCAN", "starting_structure": "a calculated one from the Alexandria database"}, "ground_state": {"method": "r²SCAN", "program": "dft", "energy_above_hull_meV_per_atom": 45, "magnetic_order": "none"}, "notes_on_the_results": {"notes": ["The free electrons' plasma energy is 2.95 eV (3.2 along b, 3.0 at 53° from a and 2.7 at 15° from c). The plasmon is given for light polarised in the direction in which the crystal conducts best. That polarisation's ε₁ first rises through zero at 1.30 eV, but with an ε₂ of 15 that is too damped to count as a plasmon. The lowest zero that is sharp, or has little loss, is the plasmon at 11.09 eV.", "For light polarised in the direction in which the crystal conducts best, the ε₂ of the transitions between bands is already over 1 at 0.3 eV, the lowest energy that is looked at, so no onset is given. A clear window, in which it stays under 1 just above the plasmon, is looked for only where the plasmon lies under 5 eV.", "At 633 nm, depending on the polarisation, the reflectance runs from 44 to 48%, a contrast of 4 points.", "The absorption of a small sphere of it in water has no strong, clear peak between 0.5 and 5 eV, but rises to 61 μm² per μm³ by 5 eV. The sphere's plasmon needs ε₁ near −3.5 and a small ε₂.", "From 3.24 eV to 4.18 eV, ε₁ is negative for one polarisation and positive for another, and that is the widest of several such stretches. But to count as hyperbolic it has to be larger in size than ε₂ in both, and no such range is 0.05 eV wide. Within that stretch it comes nearest at 3.77 eV, where ε is −0.59 + 14i along b and 0.59 + 14i at 3° from c."]}, "run_times": {"this_property": ["r²SCAN single point with independent-particle optics (12 atoms, 240 k-points, 267 bands, k·p interpolation between the k-points): 2.4 min on 16 vCPUs (Intel Xeon)."]}}